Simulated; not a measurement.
{"formula": "La3Au2O", "space_group": "C2/c", "property": "orbital make-up of the electronic states", "method": {"name": "r²SCAN, with Löwdin's projections of the states", "program": "our DFT code", "known_error": "In our tests on 61 crystals, our DFT code and VASP agreed within 0.05 eV on a centre and 1 point on a share nine times in ten, but another choice of orbitals often changes a share by 10 to 60% of itself, and typically moves a centre by 0.1 eV, or by 0.3 for an early metal's d and 0.7 for a metal's p."}, "notes": ["Our DFT code projects the states on free atoms' orbitals, made orthogonal by Löwdin's method, and our own script averages over energy, so counts and shares are approximate.", "A shell's centre is the mean energy of the middle 80% of its filled states, over all its element's atoms, and its marks are the means around their 10% and 90% points. Its count includes its share of the bonds, so a formally empty shell has one too.", "What a shell has below the lowest energy that is counted, as in the 2s bands of N, O and F, is left out, so its count can be short.", "Energies are from the Fermi level, and states are counted down to −12 eV. A shell may have gaps between its marks, so its centre is a mean and needn't be a level. Weight in a distant band can pull a mark far out, and the centre too.", "Densities of states are of both spins, and are converged to about 5%, except beside narrow peaks and in dips. Those at the Fermi level are averaged over about 0.1 eV, so beside a steep edge they take in its tail.", "The rest of the states lies in shells that aren't named, such as most elements' outer s, or in no orbital, as between the atoms. Most metals' empty p shells aren't projected on, so their neighbours' counts and shares take in part of that weight.", "The d shell of La is wide enough to take in part of the neighbours' states, so its weight in the filled states and at the Fermi level can be too high.", "The f shell of La is empty in the free atom, so its count is mixed in from other states, and its weight in the filled states and at the Fermi level depends much on the projection.", "These states are calculated without spin–orbit coupling, which would split Au 5d."], "structure": {"cell": {"a": 11.885, "b": 7.342, "c": 7.445, "beta": 106.01}, "sites": [["La", "4e", 0, 0.0929, 0.25], ["La", "8f", 0.139, 0.4351, 0.9773], ["Au", "8f", 0.1735, 0.1762, 0.6449], ["O", "4e", 0, 0.4133, 0.25]], "relaxed_in": "r²SCAN", "starting_structure": "a calculated one from the Alexandria database"}, "values": {"filled_shells": {"La 5d": {"electrons_per_atom": 2.0, "centre_eV": -2.52, "lower_mark_eV": -5.6, "upper_mark_eV": -0.2}, "La 4f": {"electrons_per_atom": 0.2, "centre_eV": -2.92, "lower_mark_eV": -5.5, "upper_mark_eV": -0.2}, "Au 5d": {"electrons_per_atom": 9.5, "centre_eV": -4.89, "lower_mark_eV": -5.4, "upper_mark_eV": -4.5}, "O 2p": {"electrons_per_atom": 4.6, "centre_eV": -5.27, "lower_mark_eV": -5.8, "upper_mark_eV": -4.3}}, "states_at_the_fermi_level_per_eV_per_atom": 0.71, "mean_states_per_eV_per_atom_in_ranges_from_the_fermi_level": {"−1.5 to 0 eV": 0.55, "−0.3 to 0 eV": 0.71, "0 to 0.3 eV": 0.63, "0 to 1.5 eV": 0.92}, "shares_at_the_fermi_level_percent": {"La 5d": 65, "La 4f": 8, "Au 5d": 3, "O 2p": 1, "the rest": 23}, "states_at_the_fermi_level_per_eV_per_atom_of_its_element": {"La 5d": 0.92, "La 4f": 0.12, "Au 5d": 0.059, "O 2p": 0.062}}, "ground_state": {"method": "r²SCAN", "program": "our DFT code", "energy_above_hull_meV_per_atom": 93, "magnetic_order": "none"}, "notes_on_the_results": {"notes": ["Within 1.5 eV of the Fermi level the density of states, per eV and atom and averaged over about 0.1 eV, is highest (1.69) at the upper end of that range. Within 1.5 eV of the Fermi level it is lowest (0.083) at the lower end of that range."]}, "run_times": {"this_property": ["Our DFT code, r²SCAN single point with density of states (12 atoms, 180 k-points, 1,089-point k-mesh for the density of states): 52 s on 16 vCPUs (AMD EPYC)."]}}